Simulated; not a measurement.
{"step": "SiF* → F* + Si*", "face": "δ-Ni₂Si(100)", "about": "Part of a network of reactions for the thermal atomic layer deposition of Ni2Si on itself. The slab was cut from the crystal at rev-vdW-DF2's lattice (a = 5.016, b = 3.715, c = 7.040 Å), and is 6.9 Å thick, with its lowest 44% of atoms held and Ni outermost. In rev-vdW-DF2 it had the lowest surface energy, by only 1 to 3%, of 57 endings of 9 low-index faces that aren't polar, each in its smallest cell, at chemical potentials midway between those of the film's equilibria with its two neighbouring solids. In rev-vdW-DF2's tests of this slab with Cl, CO and an adatom, a finer k-mesh than the energies' moved an energy of adsorption by up to 0.007 eV (0.5%), a wider cell (where the site was the same) by 0.009 eV (0.7%), and more held layers by 0.07 eV (5.0%), where the percentages are of those energies' mean size. The film is taken to be this form of the crystal, though it may grow in another, or be amorphous.", "method": "Plane-wave PAW DFT in our DFT code. rev-vdW-DF2 made the structures and vibrations, from starts that learned potentials proposed, and r²SCAN+rVV10, optB88-vdW and RPBE are single points on those structures. optB88-vdW is close kin to rev-vdW-DF2, so their agreement shows little, and RPBE has no dispersion, so it binds large fragments too weakly. A star marks what is adsorbed. Each fragment is alone in its cell on a clean face, where a film that grows is crowded and rough. Energies are electronic, with no zero-point energy unless they say so. The slab is Ni48Si24, with its lowest 32 atoms held, in a cell of 1.05 nm² by 22.5 Å, with a dipole correction. Its k-mesh is 2×2 shifted for structures and 3×3 for energies, which are extrapolated from a Gaussian smearing of 0.2 eV. Each energy had a search for lower electronic states. rev-vdW-DF2's also tested for a magnet, and the other methods have spin only where it found one. Wavenumbers are with the slab held still, so by the reduced mass the stretch of a bond to one of its atoms is too low, by up to about half where that atom is much the lighter. Reactants and products are each at their lowest found, and apart, from runs that aren't among those timed here. Atoms count as bonded within 1.22 times the sum of their covalent radii plus 0.1 Å, and hollows of different stacking aren't told apart.", "search": "The learned potential PET-MAD began 18 scans and 40 guesses with the bonds half made, and refined the lowest, which it also tried at 24 other places. Another learned potential climbed from 32 copies of the lowest tops. DFT tried 1 of the lowest paths, and a lower one may exist. Moves between sites and conformers are taken to be faster than the step. One calculator jumped between all these structures, which is the likely cause of any warning on its trajectory's energy.", "known_errors": ["Against 15 barriers of small molecules on Ru, Rh, Ir and NiAl, derived from measurements (three are those of functionals that match molecular beams, one of them RPBE), the mean absolute error was 0.41 eV (46% of the mean size) in rev-vdW-DF2, 0.50 (55%) in r²SCAN+rVV10, 0.35 (39%) in optB88-vdW and 0.16 (18%) in RPBE. On average rev-vdW-DF2 put the 7 from the gas 0.56 eV (77%) too low, the 5 splittings on the surface 0.29 eV (31%) too low and the 3 recombinations 0.28 eV (22%) too high. In rev-vdW-DF2, 29 differences between them of over 0.2 eV (0.87 on average) were 58% off, and 86% had the right sign. So rev-vdW-DF2 missed our pass mark (0.2 eV and 25%, with differences under 50% off and 85% right in sign). RPBE met it. Trends between faces are barely tested. No measured case had a halogen, a precursor or a large ligand, or was on Mo or a silicide.", "A random 162 steps were searched again on PET-MAD alone, about three times as hard and from another seed. In rev-vdW-DF2 its top was over 0.1 eV lower (about 14% of a typical barrier) in 24, and that much higher in 11. Only 10 of the lower ones were converged saddles that lead to the products, and those were at most 0.5 eV lower.", "As a test of the program alone, VASP made r²SCAN+rVV10 single points on the same structures for 1099 steps of smaller fragments without spin. Its barriers differed from our DFT code's by a mean 0.004 eV (0.6% of their mean size), and by at most 0.03."], "outcome": "The top is a saddle that was converged on DFT's forces, with a negative curvature along its mode. DFT relaxations from its two sides gave the structures before and after it. Those could stop at 0.05 eV/Å, so either may be a shelf and no true minimum.", "top_above_the_reactants_eV": {"rev-vdW-DF2": 1.01, "r²SCAN+rVV10": 0.99, "optB88-vdW": 1.04, "RPBE": 1.34, "range": "0.35 eV, 32% of their mean size (0.05 eV without RPBE)"}, "reaction_energy_eV": {"rev-vdW-DF2": 0.49, "r²SCAN+rVV10": 0.49, "optB88-vdW": 0.47, "RPBE": 0.59, "range": "0.12 eV, 24% of their mean size (0.02 eV without RPBE)", "signs": "agree"}, "rates": {"about": "By transition-state theory, at kT/h over the highest in free energy of the top and the two sides, with no tunnelling, diffusion or count of equivalent paths. Where two fragments meet, a constant is per site, and is to be multiplied by both coverages. The adsorbate's atoms vibrate harmonically on a rigid slab, with imaginary modes and those under 50 cm⁻¹ raised to that, which understates the entropy of what is loosely bound.", "°C": [200, 300, 400], "forward": {"rev-vdW-DF2_zero_point_change_to_the_top_eV": -0.03, "rev-vdW-DF2_prefactor_over_the_top_at_300_°C_per_s": "2.3e+12", "log10_rate_constant_per_s": {"rev-vdW-DF2": [1.9, 3.8, 5.1], "r²SCAN+rVV10": [2.1, 3.9, 5.2], "optB88-vdW": [1.6, 3.5, 4.8], "RPBE": [-1.7, 0.8, 2.5], "range": [3.8, 3.1, 2.7], "range_without_RPBE": [0.5, 0.4, 0.4]}}, "backward": {"rev-vdW-DF2_zero_point_change_to_the_top_eV": -0.02, "rev-vdW-DF2_prefactor_over_the_top_at_300_°C_per_s": "2.7e+12", "log10_rate_constant_per_s": {"rev-vdW-DF2": [7.1, 8.0, 8.7], "r²SCAN+rVV10": [7.2, 8.2, 8.8], "optB88-vdW": [6.5, 7.6, 8.3], "RPBE": [4.6, 6.0, 7.0], "range": [2.6, 2.2, 1.8], "range_without_RPBE": [0.7, 0.6, 0.5]}}}, "in_rev-vdW-DF2": {"apart": {"SiF*": "Si to 4 Ni and 1 Si", "F*": "F to 1 Si", "Si*": "Si to 4 Ni and 1 Si"}, "along_the_path": {"before": {"eV_against_the_top_on_the_structures_mesh": -0.96, "parting_F1–Si2_Å": 1.62, "bonded": "Si to 3 Ni and 1 Si"}, "top": {"eV_against_the_top_on_the_structures_mesh": 0.0, "parting_F1–Si2_Å": 2.04, "bonded": "F to 1 Si; Si to 3 Ni and 2 Si"}, "after": {"eV_against_the_top_on_the_structures_mesh": -0.45, "parting_F1–Si2_Å": 3.42, "bonded": "F to 1 Si; Si to 3 Ni and 1 Si"}}, "at_the_top": {"bonds_to_the_slab_Å": {"F1–Si(s)": [1.88], "Si2–Ni(s)": [2.21, 2.24, 2.55], "Si2–Si(s)": [2.69, 2.85]}, "own_bonds_Å": {"F1–Si2": 2.04}, "bader_charge_e": -0.15, "bader_charges_e": {"F1": -0.87, "Si2": 0.72}, "work_function_eV": {"clean": 4.95, "with_it": 5.09}, "d_band_centre_of_the_bonded_atoms_when_clean_eV": -1.52, "largest_move_of_a_slab_atom_Å": 0.21, "wavenumbers_cm-1": "185i 134 160 236 302 365", "structure_Å": "F1 0.00 0.00 1.24; Si2 0.62 1.94 1.14; Si(s) 0.65 -0.41 -0.48; Ni(s) 0.29 1.71 -1.38; Si(s) 1.86 3.37 -0.79; Ni(s) -0.43 3.61 0.06; Ni(s) 2.33 1.20 -0.05"}}, "notes_on_the_results": {"doubts": ["Si* moves an atom of the slab by 0.76 Å, so it doesn't simply lie on the face as that was cut."]}, "run_times": ["a search for a fragment's poses with the learned potential PET-MAD (74 atoms): 157 s on 16 vCPUs (AMD EPYC).", "a search for a step's saddles with the learned potential PET-MAD (74 atoms): 1,013 s on 16 vCPUs (Intel Xeon).", "rev-vdW-DF2 search for a saddle and its ends in our DFT code, with the learned potential PET-MAD choosing the steps (74 atoms): 783 s on 16 vCPUs (Intel Xeon).", "rev-vdW-DF2 relaxation of a slab in our DFT code (72 atoms): 23 s on 16 vCPUs (AMD EPYC).", "rev-vdW-DF2 single point on a slab in our DFT code, with a search for lower electronic states, 3 runs (72 to 74 atoms): 21 to 814 s each on 16 vCPUs (AMD EPYC, Intel Xeon).", "r²SCAN+rVV10 single point on a slab in our DFT code, with a search for lower electronic states, 2 runs (72 to 74 atoms): 89 to 171 s each on 16 vCPUs (AMD EPYC, Intel Xeon).", "optB88-vdW single point on a slab in our DFT code, with a search for lower electronic states, 2 runs (72 to 74 atoms): 32 to 39 s each on 16 vCPUs (AMD EPYC).", "RPBE single point on a slab in our DFT code, with a search for lower electronic states, 2 runs (72 to 74 atoms): 26 to 27 s each on 16 vCPUs (AMD EPYC).", "searches for saddles and their ends with a learned potential, and not DFT (74 atoms): 23 s on one shared H100.", "rev-vdW-DF2 force constants of an adsorbate by finite differences in our DFT code (74 atoms): 125 s on 16 vCPUs (AMD EPYC)."]}